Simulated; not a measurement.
{"formula": "KLi4Ag3F12", "space_group": "Im-3", "property": "optical response and colour of a metal", "method": {"name": "r²SCAN", "program": "dft", "known_error": "In our tests on 21 metals, its reflectance near 633 nm missed the measured one by 4 percentage points in the median, but by 19 to 28 in copper, TiN and AuAl₂, and in an earlier test by 38 in VN."}, "notes": ["The spectrum is that of independent particles, without local fields or spin–orbit coupling. The free electrons' damping isn't calculated, but taken as 0.1 eV. The transitions between bands are smeared by 0.1 eV, and their lifetimes, which would smooth peaks and dips, are left out.", "A reflectance is a flat surface's at normal incidence, and the colour is that of its mirror reflection in daylight. They and ε are means over polarisations. The film is free-standing and has that mean ε, and the sunlight is AM1.5G. The sphere is far smaller than the wavelength, and a value for a range is a mean over photon energy.", "These are the figures of the magnetic order that is given, and can change much with that order. The plasma energy and colour can be far off if the moments are false.", "The lowest plasmon is taken as the first energy at which ε₁ rises through zero with an ε₂ under 2, or under 5 if that zero is sharp. The strongest peak of energy loss can lie far higher.", "The remaining notes are on the crystal's structure and ground state.", "Without a U, r²SCAN can turn an insulating oxide or halide with moments into a metal.", "r²SCAN can give a metal moments that are too large, or that the real one lacks, and can choose the wrong order."], "caution": "The crystal's structure or ground state is in some doubt; see the notes after the results.", "structure": {"cell": {"a": 7.651}, "sites": [["K", "2a", 0, 0, 0], ["Li", "8c", 0.25, 0.25, 0.25], ["Ag", "6b", 0, 0.5, 0.5], ["F", "24g", 0, 0.186, 0.3081]], "relaxed_in": "r²SCAN", "starting_structure": "a calculated one from the Alexandria database"}, "values": {"unscreened_plasma_energy_of_free_electrons_eV": 0.13, "lowest_plasmon_eV": 4.37, "interband_onset_eV": 2.63, "width_of_clear_window_above_plasmon_eV": 0.0, "reflectance_percent": {"450 nm": 13, "550 nm": 11, "633 nm": 11, "650 nm": 11}, "permittivity_at_633_nm": {"ε1": 4.1, "ε2": 0.41}, "interband_ε2": {"0.5 eV": 0.0, "0.75 eV": 0.0, "1 eV": 0.0, "1.25 eV": 0.17, "1.5 eV": 0.05, "2 eV": 0.5, "3 eV": 1.1, "5 eV": 0.72}, "colour_CIELAB": {"L*": 40, "a*": 1, "b*": -6, "C*": 7}, "sunlight_absorbed_by_an_opaque_piece_percent": 89, "daylight_through_a_10_nm_film_percent": 94, "absorption_of_a_small_sphere_in_water_um2_per_um3": {"400 to 700 nm": 2.7, "700 to 1350 nm": 0.22}, "mean_interband_ε2_from_800_to_2500_nm": 0.05}, "ground_state": {"method": "r²SCAN", "program": "dft", "energy_above_hull_meV_per_atom": 0, "magnetic_order": "ferromagnetic", "kind_of_order_is_decided_in_this_method": false}, "notes_on_the_results": {"notes": ["With the transitions between bands, the lowest plasmon lies at 4.37 eV, where the mean ε₁ rises through zero and ε₂, with the free electrons' part, is 2.5. With such a loss a zero counts only if its width is under a fifth of its energy, and this one's width is 0.85 eV.", "Up to 8 eV, the mean ε₂ of the transitions between bands has local peaks of 0.54 at 2.0 eV and 5.2 at 4.0 eV. It first reaches 1 at 2.63 eV. It is over 1 at the plasmon, so no clear window, in which it would stay under 1, opens there.", "Between 0.5 and 5 eV, a small sphere of it in water absorbs with its most prominent peak at 4.28 eV, where its cross-section for each volume is 75 μm² per μm³ and ε is −0.49 + 3.3i. The sphere's plasmon needs ε₁ near −3.5 and a small ε₂.", "The remaining notes are on the crystal's structure and ground state.", "The magnetic order is undecided, since the lowest states are too close to rank with confidence.", "The ground state's Fermi level lies less than 0.1 eV above a gap of about 1.0 eV, with 2 electrons between them for every 20 atoms, and less than 0.1 eV below a gap of about 0.9 eV, with 1 hole between them for every 20 atoms."]}, "run_times": {"this_property": ["r²SCAN single point with independent-particle optics (20 atoms, 8×8×8 k-mesh, 157 bands, k·p interpolation between the k-points, spin-polarised): 75 s on 16 vCPUs (Intel Xeon)."]}}